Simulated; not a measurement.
{"formula": "Ba(PF6)2", "space_group": "P1", "property": "electronic permittivity and Born charges", "method": {"name": "HSE06 perturbation theory, with the ions held, on the structure from r²SCAN+rVV10", "program": "dft", "known_error": "In our tests of HSE06 on 19 crystals without moments, the electronic permittivity was typically 2% from the measured one, and at worst 35% too low."}, "notes": ["The indices and the reflectance, at normal incidence, hold well below the gap and above the vibrations, and the polarisability is by Clausius and Mossotti's relation. A single permittivity is a mean over directions, and the single index and the reflectance follow from the mean electronic permittivity. The principal indices are listed lowest first, and the birefringence is their spread.", "Tensors have x along a and y in the plane of a and b, and a Born tensor is that of the atom at its site's listed position, with a row for each direction of the field. An element's sites are numbered in the structure's order.", "The structure's stability wasn't tested in HSE06.", "The remaining notes are on the crystal's structure and ground state.", "The gap of a halide in r²SCAN+rVV10 is typically 25 to 35% too narrow, by our tests."], "caution": "The crystal's structure or ground state is in some doubt; see the notes after the results.", "values": {"electronic_permittivity": 1.92, "refractive_index": 1.39, "principal_refractive_indices": [1.378, 1.385, 1.392], "birefringence": 0.013, "reflectance_below_the_gap": 0.026, "electronic_polarisability_Å3_per_formula_unit": 11.1, "electronic_permittivity_tensor": [[1.91, 0, 0.01], [0, 1.94, 0], [0.01, 0, 1.9]], "born_charges_e": [{"site": "Ba", "mean": 2.58, "tensor": [[2.58, 0, 0.08], [0, 2.8, 0.01], [0.04, 0, 2.35]]}, {"site": "P1", "mean": 3.87, "tensor": [[3.77, 0, -0.03], [-0.1, 3.86, 0.01], [0.02, -0.07, 3.98]]}, {"site": "P2", "mean": 3.86, "tensor": [[3.79, -0.02, -0.02], [0.08, 3.83, 0.02], [0.05, 0.11, 3.97]]}, {"site": "F1", "mean": -0.98, "tensor": [[-0.83, -0.09, -0.25], [-0.09, -1.04, 0.2], [-0.24, 0.17, -1.08]]}, {"site": "F2", "mean": -0.84, "tensor": [[-1.03, -0.31, 0], [-0.31, -0.77, -0.04], [-0.03, -0.06, -0.72]]}, {"site": "F3", "mean": -0.75, "tensor": [[-0.6, 0.14, 0.09], [0.14, -0.91, -0.18], [0.11, -0.23, -0.75]]}, {"site": "F4", "mean": -0.84, "tensor": [[-1.02, 0.32, -0.01], [0.32, -0.78, 0.03], [-0.02, 0.05, -0.73]]}, {"site": "F5", "mean": -0.98, "tensor": [[-0.83, 0.09, -0.25], [0.1, -1.03, -0.19], [-0.24, -0.17, -1.08]]}, {"site": "F6", "mean": -0.75, "tensor": [[-0.61, -0.14, 0.09], [-0.14, -0.91, 0.17], [0.11, 0.22, -0.73]]}, {"site": "F7", "mean": -0.97, "tensor": [[-0.99, -0.22, 0.2], [-0.2, -1.01, 0.36], [0.17, 0.35, -0.9]]}, {"site": "F8", "mean": -0.75, "tensor": [[-0.66, -0.1, -0.19], [-0.08, -0.61, -0.16], [-0.23, -0.18, -0.97]]}, {"site": "F9", "mean": -0.97, "tensor": [[-0.99, 0.2, 0.18], [0.19, -1.02, -0.37], [0.16, -0.35, -0.9]]}, {"site": "F10", "mean": -0.87, "tensor": [[-0.97, -0.2, 0.15], [-0.24, -0.9, 0.2], [0.17, 0.19, -0.73]]}, {"site": "F11", "mean": -0.74, "tensor": [[-0.66, 0.11, -0.19], [0.09, -0.61, 0.15], [-0.24, 0.17, -0.96]]}, {"site": "F12", "mean": -0.87, "tensor": [[-0.96, 0.21, 0.15], [0.25, -0.92, -0.22], [0.16, -0.21, -0.73]]}]}, "structure": {"cell": {"a": 4.882, "b": 5.206, "c": 9.242, "alpha": 76, "beta": 74.51, "gamma": 62.12}, "sites": [["Ba", "1a", 0, 0, 0], ["P", "1a", 0.4974, 0.545, 0.2657], ["P", "1a", 0.8795, 0.6899, 0.7357], ["F", "1a", 0.0377, 0.5253, 0.8971], ["F", "1a", 0.0714, 0.8837, 0.7053], ["F", "1a", 0.1601, 0.4382, 0.6507], ["F", "1a", 0.1211, 0.73, 0.2947], ["F", "1a", 0.4594, 0.4692, 0.1036], ["F", "1a", 0.4799, 0.2525, 0.3504], ["F", "1a", 0.5154, 0.848, 0.1559], ["F", "1a", 0.539, 0.6333, 0.4045], ["F", "1a", 0.5938, 0.9377, 0.8456], ["F", "1a", 0.6796, 0.4954, 0.7939], ["F", "1a", 0.7134, 0.8556, 0.5973], ["F", "1a", 0.8758, 0.3745, 0.2088]], "relaxed_in": "r²SCAN+rVV10", "starting_structure": "a guess, made by putting other elements into another crystal's structure, and relaxing or resizing it with learned potentials"}, "ground_state": {"method": "r²SCAN+rVV10", "program": "dft", "energy_above_hull_meV_per_atom": 0, "magnetic_order": "none"}, "notes_on_the_results": {"notes": ["Light that passes straight through the layers has indices of 1.384 and 1.392, which differ by 0.008.", "The remaining notes are on the crystal's structure and ground state.", "Learned potentials relaxed some other structures of this formula and put them higher, and DFT didn't calculate them, so one may still be lower."]}, "run_times": {"this_property": ["HSE06 single point (15 atoms, 18 k-points): 10 s on 16 vCPUs (AMD EPYC).", "HSE06 DFPT permittivity and Born charges with their ground state (15 atoms, 18 k-points, further k-points of its own for the field's response): 66 s on 16 vCPUs (Intel Xeon).", "Together these used 20 vCPU-minutes."]}}